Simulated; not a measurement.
{"formula": "Y(ClO4)3", "space_group": "P6_3/m", "property": "effective masses", "method": {"name": "r²SCAN without spin–orbit coupling or phonons, as the bare bands' conductivity masses, averaged over each edge's carriers at 300 K", "program": "The DFT code and BoltzTraP2 26.3.1", "known_error": "We have no test on bands as narrow as its holes', whose masses depend strongly on the functional, and whose real carriers often hop as small polarons, while in our tests the electrons' masses of 12 semiconductors were 8% off HSE06's."}, "notes": ["A carrier's mass is the harmonic mean over directions.", "The distance to the next band is the least at one k-point, among the states within 0.1 eV of the edge.", "The remaining notes are on the crystal's structure and ground state.", "The gap in r²SCAN is typically 20 to 30% too narrow, by our tests."], "caution": "The crystal's structure or ground state is in some doubt; see the notes after the results.", "values": {"electron_mass_mₑ": 2.3, "electron_masses_by_direction_mₑ": {"in the ab plane": 5.0, "along c": 1.1}, "electron_density_of_states_mass_mₑ": 3.8, "effective_density_of_conduction_states_at_300_K_per_cm3": 1.9e+20, "conduction_bottom_at": "K", "distance_to_the_next_conduction_band_eV": 0.02, "hole_mass_mₑ": 27, "hole_masses_by_direction_mₑ": {"in the ab plane": 46, "along c": 15}, "hole_density_of_states_mass_mₑ": 32, "effective_density_of_valence_states_at_300_K_per_cm3": 4.5e+21, "valence_top_at": "M", "distance_to_the_next_valence_band_eV": 0.0}, "structure": {"cell": {"a": 9.485, "c": 5.561}, "sites": [["Y", "2c", "1/3", "2/3", 0.25], ["Cl", "6h", 0.3936, 0.0941, 0.25], ["O", "6h", 0.0811, 0.3839, 0.25], ["O", "6h", 0.2894, 0.16, 0.25], ["O", "12i", 0.1467, 0.6468, 0.5395]], "relaxed_in": "r²SCAN", "starting_structure": "a calculated one from the Materials Cloud three-dimensional crystals database, as copied in the data set Massive Atomic Diversity"}, "ground_state": {"method": "r²SCAN", "program": "dft", "energy_above_hull_meV_per_atom": 104, "magnetic_order": "none"}, "notes_on_the_results": {"notes": ["The valence band comes within 0.02 eV of its top at K too.", "The remaining notes are on the crystal's structure and ground state.", "Learned potentials relaxed some other structures of this formula and put them higher, and DFT didn't calculate them, so one may still be lower."]}, "run_times": {"this_property": ["r²SCAN single point with band energies, 5 runs (32 atoms, 36 k-points): from 14 s (bands at 25 k-points) to 40 s (bands at 320 k-points) on 16 vCPUs (AMD EPYC), summing to 2.4 min.", "BoltzTraP2, band interpolation and Boltzmann transport (32 atoms, 22 bands, 184 irreducible k-points): 8 s on 4 vCPUs (AMD EPYC).", "Together these used 39 vCPU-minutes."]}}